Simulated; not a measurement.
{"formula": "Ga2TeS2", "space_group": "Cc", "property": "point defect", "of": {"defect": "Co on Ga's site", "site": ["Ga", "4a", 0, 0.0707, 0]}, "method": {"name": "HSE06 supercell at one k-point, with the atoms held where r²SCAN+rVV10 left them after a search in PBEsol, and corrected for its size", "program": "VASP 6.6.1, with our DFT code for the band gap and the permittivities, and pydefect 0.10.1 for the correction", "known_error": "Twelve levels of V to Ni in five semiconductors, none an oxide or halide, lay 0.2 eV too near the valence band on average and up to 0.75."}, "notes": ["Charges from +2 to −4 were calculated, in a supercell of 50 atoms whose images lie 10.5 Å apart. There, at one mean-value k-point, away from Γ, VASP relaxed 44 defect structures with PBEsol, and then, with r²SCAN+rVV10, the best at each charge that the defect held. A relaxation stops, often at its first step in the second functional, once it is predicted to gain under 4 meV more in the first or 8 meV in the second, and that gain is counted. One that runs out of steps may have up to 50 meV left. The size correction (after Kumagai and Oba) uses a static permittivity of 9.4 to 14.1 by axis. Of two sites it is on the one that is lowest at a charge of 0, by 0.34 eV in PBEsol. Its other charges were started only there, and on another site its levels may differ.", "Where Co has a partly filled d or f shell, its levels are less sure, since its structures and spins come from semilocal functionals, and a hybrid too can misplace such a shell.", "An electron that might trap itself beside it wasn't sought. Only the nearest neighbours are listed, so longer bonds may be left out.", "The remaining notes are on the crystal's structure and ground state.", "The gap in r²SCAN+rVV10 is typically 20 to 30% too narrow, by our tests.", "With spin–orbit coupling a gap in r²SCAN+rVV10 is usually too narrow, so it needn't be nearer the real one than the gap without."], "caution": "Some of these results are doubtful; see the notes after them.", "structure": {"cell": {"a": 11.956, "b": 6.483, "c": 7.385, "beta": 119.77}, "sites": [["Ga", "4a", 0, 0.0707, 0], ["Ga", "4a", 0.1481, 0.4065, 0.4809], ["Te", "4a", 0.3529, 0.3598, 0.0979], ["S", "4a", 0.0313, 0.4126, 0.1149], ["S", "4a", 0.1877, 0.0886, 0.6061]], "relaxed_in": "r²SCAN+rVV10", "starting_structure": "a calculated one from the Open Quantum Materials Database"}, "values": {"host_band_gap_eV": 2.53, "stable_charges": [0, -1], "transition_levels": [{"charges": "0/-1", "above_valence_band_eV": 0.48, "below_conduction_band_eV": 2.05}]}, "ground_state": {"method": "r²SCAN+rVV10", "program": "our DFT code", "energy_above_hull_meV_per_atom": 58, "magnetic_order": "none"}, "notes_on_the_results": {"notes": ["VASP then ran HSE06 on six of the defect's structures and on the perfect cell, with the atoms held. Those are the states that were stable in r²SCAN or might become so, with any other spin that lay lowest in PBEsol but that neither of the two could hold, and the hybrid hasn't tested any other charge. The valence-band top is the perfect cell's highest level, moved by r²SCAN's step from its k-point to the true top, and the gap of 2.5 eV is HSE06's by our DFT code. These values leave out spin–orbit coupling, which narrows the ground state's gap by 0.11 eV.", "As the Fermi level rises through the gap, the defect's charge goes from 0 to −1. (0/−1) lies 0.48 eV above the valence-band top and 2.05 eV below the conduction-band bottom. No positive state was found to be stable in the gap (though the crossing (+1/0) lies only 0.30 eV inside the valence band).", "Counting from the valence-band top, the study from r²SCAN+rVV10's energies, in the same gap, has (+1/0) at 0.12 eV; (0/−1) at 0.75 eV; (−1/−2) at 2.32 eV.", "At a charge of 0, with two unpaired electrons and 82% of the atoms' spin on one Co, it has 2 S at 2.15 to 2.26 Å and 2 Te at 2.53 to 2.56 Å, where Ga had 2 S at 2.23 to 2.34 Å and 2 Te at 2.60 to 2.63 Å. At a charge of −1, with three unpaired electrons and 91% of the atoms' spin on one Co, it has 2 S at 2.20 to 2.27 Å and 2 Te at 2.58 to 2.60 Å, where Ga had 2 S at 2.23 to 2.34 Å and 2 Te at 2.60 to 2.63 Å.", "In r²SCAN another spin lay about as low at a charge of +1 and 0. The hybrid may not have been run with that spin, so such a charge may be more stable than it seems here.", "HSE06 often makes so wide a gap too narrow, by a few tenths of an eV or, in the widest, by over 2 eV, so levels may lie further from one edge or both than is given, and one just inside the true gap may be missed.", "The remaining notes are on the crystal's structure and ground state.", "The crystal lies 58 meV per atom above another structure of this formula, one from the Materials Project in space group I4_1md."]}, "run_times": {"this_property": ["Our DFT code, r²SCAN single point, 2 runs (10 atoms): 8 s (36 k-points) and 23 s (180 k-points) on 4 vCPUs (AMD EPYC).", "Our DFT code, r²SCAN single point with band energies (10 atoms, 36 k-points, bands at 90 k-points): 10 s on 16 vCPUs (AMD EPYC).", "Our DFT code, r²SCAN single point with band energies, 3 runs (10 atoms): from 8 s (36 k-points, bands at 5 k-points) to 23 s (100 k-points, bands at 4 k-points) on 4 vCPUs, summing to 42 s.", "Our DFT code, HSE06 single point with band energies (10 atoms, 36 k-points, bands at 1 k-point): 84 s on 16 vCPUs (Intel Xeon).", "Our DFT code, r²SCAN DFPT Γ-point phonons, permittivity and Born charges with their ground state (10 atoms, 60 k-points, further k-points of its own for the field's response): 44 s on 16 vCPUs (AMD EPYC).", "pydefect, finite-size charge corrections, 53 runs: 2 to 4 s each on 4 vCPUs, summing to 2.1 min.", "Its runs, timed or not, include those on the perfect crystal, and the semilocal search for the defect's structures."]}}